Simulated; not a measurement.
{"formula": "C26H14F4I2N6", "space_group": "P-1", "property": "band gap under pressure", "method": {"name": "r²SCAN+rVV10, from cells of slightly less and more volume with the shape and atoms relaxed, at 0 K", "program": "dft", "known_error": "In our tests of r²SCAN on nine mostly stiff crystals without moments, the gap's dE/d ln V was on average 1.0 eV from the measured one and its dE/dP 7 meV per GPa, though a soft crystal's error per GPa can be many times that."}, "notes": ["Its molecules, chains or layers are only weakly bound to one another, so the modulus, and any slope per GPa, is rough.", "The slopes leave out spin–orbit coupling, which can change them.", "The remaining notes are on the crystal's structure and ground state.", "In a crystal of molecules, the gap in r²SCAN+rVV10 was typically 35 to 45% narrower than by G₀W₀ in our tests."], "caution": "Some of these results are doubtful; see the notes after them.", "structure": {"cell": {"a": 6.591, "b": 9.561, "c": 10.487, "alpha": 64.39, "beta": 81, "gamma": 87.27}, "sites": [["C", "2i", 0.0349, 0.215, 0.4981], ["C", "2i", 0.0507, 0.5326, 0.1654], ["C", "2i", 0.0621, 0.1011, 0.0481], ["C", "2i", 0.0981, 0.3511, 0.6383], ["C", "2i", 0.1121, 0.6722, 0.3015], ["C", "2i", 0.1391, 0.9556, 0.9075], ["C", "2i", 0.157, 0.4876, 0.7741], ["C", "2i", 0.1758, 0.8055, 0.4434], ["C", "2i", 0.1643, 0.1778, 0.4002], ["C", "2i", 0.1831, 0.6114, 0.2025], ["C", "2i", 0.1983, 0.0581, 0.9572], ["C", "2i", 0.2324, 0.431, 0.6754], ["C", "2i", 0.2459, 0.7516, 0.3447], ["H", "2i", 0.1079, 0.4849, 0.0901], ["H", "2i", 0.1287, 0.1194, 0.3385], ["H", "2i", 0.2601, 0.5514, 0.802], ["H", "2i", 0.2776, 0.8609, 0.4801], ["H", "2i", 0.3443, 0.6275, 0.1564], ["H", "2i", 0.391, 0.4516, 0.6247], ["H", "2i", 0.4065, 0.7658, 0.299], ["N", "2i", 0.1631, 0.2912, 0.5398], ["N", "2i", 0.3549, 0.2303, 0.389], ["N", "2i", 0.3577, 0.3002, 0.4725], ["I", "2i", 0.3454, 0.8799, 0.7782], ["F", "2i", 0.1294, 0.2007, 0.0916], ["F", "2i", 0.3889, 0.1191, 0.9178]], "relaxed_in": "r²SCAN+rVV10", "starting_structure": "a measured one from the Crystallography Open Database"}, "values": {"gap_slope_with_pressure_meV_per_GPa": -48.4, "gap_slope_with_log_volume_eV": 0.55, "least_direct_gap_slope_with_log_volume_eV": 0.74, "hydrostatic_bulk_modulus_GPa": 11.3}, "ground_state": {"method": "r²SCAN+rVV10", "program": "dft", "energy_above_hull_meV_per_atom": 367, "band_gap_eV": 3.01, "band_gap_with_spin_orbit_eV": 3.01, "magnetic_order": "none"}, "notes_on_the_results": {"notes": ["With 2% less and more volume (steps of 0.02 in ln V), and the shape and atoms relaxed, the pressure changes by +0.25 and −0.21 GPa, which is a bulk modulus of 11.3 GPa. Each 1% of volume changes a by 0.29%, b by 0.28% and c by 0.38%, and the angles too.", "The r²SCAN+rVV10 gap changes by −11 meV when squeezed and by +11 meV when stretched, so dE/d ln V is 0.55 eV and dE/dP is −48.4 meV per GPa.", "The least direct gap changes by −15 meV when squeezed and by +14 meV when stretched, so its dE/d ln V is 0.74 eV and its dE/dP is −65.2 meV per GPa.", "A slope of under 1 eV in the volume is within the method's error, so even its sign is unsure."]}, "run_times": {"this_property": ["r²SCAN+rVV10 relaxation in a fixed cell, 11 runs (52 atoms, 80 k-points): from 22 s (1 step) to 3.6 min (10 steps) on 16 vCPUs, summing to 20 min.", "r²SCAN+rVV10 single point with band energies, 3 runs (52 atoms, 24 k-points, bands at 79 k-points): 32 s to 1.9 min each on 16 vCPUs (Intel Xeon), summing to 3.0 min.", "Together these used 6.2 vCPU-hours."]}}